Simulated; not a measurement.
{"formula": "LiCa4F10", "space_group": "C2/m", "property": "orbital make-up of the electronic states", "method": {"name": "r²SCAN, with Löwdin's projections of the states", "program": "our DFT code", "known_error": "In our tests on 61 crystals, our DFT code and VASP agreed within 0.05 eV on a centre and 1 point on a share nine times in ten, but another choice of orbitals often changes a share by 10 to 60% of itself, and typically moves a centre by 0.1 eV, or by 0.3 for an early metal's d and 0.7 for a metal's p."}, "notes": ["Our DFT code projects the states on free atoms' orbitals, made orthogonal by Löwdin's method, and our own script averages over energy, so counts and shares are approximate.", "A shell's centre is the mean energy of the middle 80% of its filled states, over all its element's atoms, and its marks are the means around their 10% and 90% points. Its count includes its share of the bonds, so a formally empty shell has one too.", "What a shell has below the lowest energy that is counted, as in the 2s bands of N, O and F, is left out, so its count can be short.", "Energies are from the valence-band top, and states are counted down to −12 eV. A shell may have gaps between its marks, so its centre is a mean and needn't be a level. Weight in a distant band can pull a mark far out, and the centre too.", "The shares of the highest filled and the lowest empty state are means over any states that are degenerate with them. Those within 0.3 eV can differ, since a flatter band nearby can outweigh that state.", "The rest of the states lies in shells that aren't named, such as most elements' outer s, or in no orbital, as between the atoms. Most metals' empty p shells aren't projected on, so their neighbours' counts and shares take in part of that weight.", "The empty d shell of Ca is projected on for the shares, and not for the counts.", "The d shell of Ca is wide enough to take in part of the neighbours' states, so its weight in the filled states can be too high.", "The remaining notes are on the crystal's structure and ground state.", "Where the moments lie on non-metals, the gap in r²SCAN can be far narrower than a hybrid functional's.", "r²SCAN can choose the wrong magnetic order, or give one to a crystal that really has none."], "caution": "The crystal's structure or ground state is in some doubt; see the notes after the results.", "values": {"filled_shells": {"F 2p": {"electrons_per_atom": 5.7, "centre_eV": -1.23, "lower_mark_eV": -2.4, "upper_mark_eV": -0.3}}, "shares_within_0.3_eV_of_the_valence_band_top_percent": {"F 2p": 99, "Ca 3d": 1, "the rest": 1}, "shares_within_0.3_eV_of_the_conduction_band_bottom_percent": {"F 2p": 97, "Ca 3d": 1, "the rest": 2}, "shares_of_the_highest_filled_state_percent": {"F 2p": 100}, "shares_of_the_lowest_empty_state_percent": {"F 2p": 97, "Ca 3d": 1, "the rest": 2}, "other_spins_edge_below_the_valence_band_top_eV": 0.08, "other_spins_edge_above_the_conduction_band_bottom_eV": 6.24, "top_and_bottom_have_opposite_spins": false}, "structure": {"cell": {"a": 6.667, "b": 3.837, "c": 14.935, "beta": 96.39}, "sites": [["Li", "2a", 0, 0, 0], ["Ca", "4i", 0.1932, 0, 0.6059], ["Ca", "4i", 0.4205, 0, 0.1825], ["F", "4i", 0.0727, 0, 0.1284], ["F", "4i", 0.1532, 0, 0.4471], ["F", "4i", 0.2332, 0, 0.7644], ["F", "4i", 0.3699, 0, 0.0216], ["F", "4i", 0.4603, 0, 0.341]], "relaxed_in": "r²SCAN", "starting_structure": "a calculated one from the Alexandria database"}, "ground_state": {"method": "r²SCAN", "program": "our DFT code", "energy_above_hull_meV_per_atom": 34, "magnetic_order": "ferromagnetic", "kind_of_order_is_decided_in_this_method": false}, "notes_on_the_results": {"notes": ["The remaining notes are on the crystal's structure and ground state.", "The crystal's relaxation began in space group R-3m with 15 atoms in the primitive cell, and didn't keep that symmetry.", "The magnetic order is undecided, since an order that lay near or below parallel spins in rougher runs has no final run on this structure."]}, "run_times": {"this_property": ["Our DFT code, r²SCAN single point with density of states, 2 runs (60 atoms, 4×4×4 k-mesh, 576-point k-mesh for the density of states, spin-polarised): 7.0 to 20 min each on 16 vCPUs.", "Of these, the runs added for the analysis of the shells (methods run: r²SCAN) used 5.5 vCPU-hours.", "Of these, the runs added for the analysis of the band edges (methods run: r²SCAN) used 1.9 vCPU-hours.", "A calculation may also rest on runs that weren't added for it."]}}